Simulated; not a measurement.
{"formula": "K2Ag2MgCl6", "space_group": "R-3m", "property": "spin–orbit splittings at the band edges", "method": {"name": "r²SCAN with spin–orbit coupling", "program": "dft", "known_error": "In our tests on 11 semiconductors with no atom heavier than tellurium, r²SCAN's split-off energies were typically 5% under the measured ones (in Carrier and Wei, arXiv:cond-mat/0403409), while its gaps are usually too narrow, and its spin splittings have had only one test against measurement (Sakano et al., arXiv:1205.3005)."}, "notes": ["The bands, and so the gap, were made self-consistent with spin–orbit coupling, with no atom moved.", "The crystal has an inversion, which with time reversal keeps every level twofold, so no band's spins are split.", "The remaining notes are on the crystal's structure and ground state.", "r²SCAN+rVV10 puts Cu's and Ag's filled d levels too high, so such a compound's gap is typically 1 to 2 eV too narrow, and can close."], "values": {"r²SCAN_gap_without_the_coupling_eV": 3.23, "r²SCAN_gap_with_the_coupling_eV": 3.16, "valence_top_at": "Γ", "conduction_bottom_at": "Γ", "valence_spin_splitting_meV": 0, "valence_spin_splitting_coefficient_α_eV_Å": 0, "conduction_spin_splitting_meV": 0, "conduction_spin_splitting_coefficient_α_eV_Å": 0}, "structure": {"cell": {"a": 7.61, "c": 18.102}, "sites": [["K", "6c", 0, 0, 0.2238], ["Ag", "6c", 0, 0, 0.4208], ["Mg", "3a", 0, 0, 0], ["Cl", "18h", 0.1476, 0.8524, 0.0853]], "relaxed_in": "r²SCAN+rVV10", "starting_structure": "a calculated one from the Alexandria database"}, "ground_state": {"method": "r²SCAN+rVV10", "program": "dft", "energy_above_hull_meV_per_atom": 125, "magnetic_order": "none"}, "notes_on_the_results": {"notes": ["Without the coupling, neither edge is a threefold level that lies clear of the other bands, so no split-off energy is given."]}, "run_times": {"this_property": ["r²SCAN single point, 2 runs (11 atoms): 5 s (3×3×3 k-mesh) and 12 s (5×5×5 k-mesh) on 4 vCPUs (Intel Xeon).", "r²SCAN single point with band energies, 2 runs (11 atoms, 3×3×3 k-mesh): 6 s (bands at 3 k-points) and 12 s (bands at 32 k-points) on 4 vCPUs (Intel Xeon).", "r²SCAN+SOC single point with band energies (11 atoms, 3×3×3 k-mesh, with a search for the band edges over many further k-points): 10 s on 16 vCPUs (Intel Xeon).", "Together these used 5.0 vCPU-minutes."]}}